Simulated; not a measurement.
{"formula": "Sc5CuAu4", "space_group": "P4/mmm", "property": "Mössbauer parameters", "of": {"nucleus": "197Au"}, "method": {"name": "r²SCAN", "program": "dft", "known_error": "Those of linear gold(I) were 11 to 38% too small, and those of square-planar gold(III) up to 1.9 mm/s off, most of all where the measured one is near zero."}, "notes": ["Spin–orbit coupling is left out, which can move the gradients at and beside Au. In our tests it moved some heavy elements' by next to nothing, and Bi's in Bi₂Se₃ by over half.", "The line was fitted to shifts from −1.47 to +2.45 mm/s, so one outside that range may be further off."], "caution": "Some of these results are doubtful; see the notes after them.", "values": {"sites": {"Au1": {"isomer_shift_mm_per_s": null, "quadrupole_splitting_mm_per_s": -0.04, "Vzz_1e21_V_per_m2": -0.36, "asymmetry": 0, "Vzz_axis": "along c"}, "Au2": {"isomer_shift_mm_per_s": null, "quadrupole_splitting_mm_per_s": -0.55, "Vzz_1e21_V_per_m2": -5.18, "asymmetry": 0, "Vzz_axis": "along c"}}}, "structure": {"cell": {"a": 3.353, "c": 16.821}, "sites": [["Sc", "1a", 0, 0, 0], ["Sc", "2g", 0, 0, 0.2035], ["Sc", "2g", 0, 0, 0.4067], ["Cu", "1d", 0.5, 0.5, 0.5], ["Au", "2h", 0.5, 0.5, 0.1029], ["Au", "2h", 0.5, 0.5, 0.3057]], "relaxed_in": "r²SCAN", "starting_structure": "a calculated one from the Alexandria database"}, "ground_state": {"method": "r²SCAN", "program": "dft", "energy_above_hull_meV_per_atom": 8, "magnetic_order": "none"}, "notes_on_the_results": {"notes": ["The parameters are for atoms at rest. Velocities are for the γ ray of 77.3 keV. The splitting has the sign of eQVzz, for the ground level's tabulated quadrupole moment Q of +547 mb (Stone, IAEA, INDC(NDS)-0833, 2021). A site's number counts its element's sites in the structure's order.", "At Au1 the isomer shift comes out as +5.75 mm/s.", "At Au1, a coarser mesh of k-points changes the quadrupole splitting by 0.01 mm/s.", "At Au2 the isomer shift comes out as +5.81 mm/s.", "By Löwdin's projections in the DFT code, Au1's d orbitals hold 9.60 electrons, and dxy + dx²−y² − (dxz + dyz)/2 − dz² is 0.00, with z along the axis of Vzz; Au2's d orbitals hold 9.60 electrons, and dxy + dx²−y² − (dxz + dyz)/2 − dz² is +0.01, with z along the axis of Vzz. These counts move charge from anions to cations, so they compare only between sites with like neighbours, and to about 0.03 electron. A positive imbalance makes Vzz more positive, but uneven p orbitals, which aren't counted, often outweigh it.", "The isomer shift is against a source in Pt, from the density at the nucleus by a straight line that is fitted to the measured shifts of 12 sites. It misses those by nearly a fifth of their range, so the shift isn't given as a value."]}, "run_times": {"this_property": ["r²SCAN single point with electric field gradients (10 atoms, 2,166 k-points): 60 s on 4 vCPUs (Intel Xeon).", "r²SCAN single point with electric field gradients on a coarser k-mesh as a check (10 atoms, 968 k-points): 2.3 min on 4 vCPUs (Intel Xeon).", "r²SCAN single point (10 atoms, 484 k-points): 38 s on 4 vCPUs (AMD EPYC).", "Together these used 16 vCPU-minutes."]}}